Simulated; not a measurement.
{"formula": "AgPd4Se8", "space_group": "F-43m", "property": "optical response and colour of a metal", "method": {"name": "r²SCAN", "program": "dft", "known_error": "In our tests on 21 metals, its reflectance near 633 nm missed the measured one by 4 percentage points in the median, but by 19 to 28 in copper, TiN and AuAl₂, and in an earlier test by 38 in VN."}, "notes": ["The spectrum is that of independent particles, without local fields or spin–orbit coupling. The free electrons' damping isn't calculated, but taken as 0.1 eV. The transitions between bands are smeared by 0.1 eV, and their lifetimes, which would smooth peaks and dips, are left out.", "A reflectance is a flat surface's at normal incidence, and the colour is that of its mirror reflection in daylight. They and ε are means over polarisations. The film is free-standing and has that mean ε, and the sunlight is AM1.5G. The sphere is far smaller than the wavelength, and a value for a range is a mean over photon energy. The dip is the lowest clear local minimum from 390 to 750 nm, and its place is only rough.", "The lowest plasmon is taken as the first energy at which ε₁ rises through zero with an ε₂ under 2, or under 5 if that zero is sharp. The strongest peak of energy loss can lie far higher. Over 8 eV ε₁ often grazes zero, so the plasmon can be many eV wide, and another zero could have counted. Its energy hasn't been tested against measurement."], "values": {"unscreened_plasma_energy_of_free_electrons_eV": 2.43, "lowest_plasmon_eV": 18.2, "interband_onset_eV": null, "reflectance_percent": {"450 nm": 49, "550 nm": 52, "633 nm": 53, "650 nm": 52}, "permittivity_at_633_nm": {"ε1": 3.5, "ε2": 22}, "dip_in_reflectance": {"wavelength_nm": 450, "reflectance_percent": 49}, "interband_ε2": {"0.5 eV": 7.5, "0.75 eV": 4.9, "1 eV": 16, "1.25 eV": 26, "1.5 eV": 19, "2 eV": 21, "3 eV": 13, "5 eV": 3.6}, "colour_CIELAB": {"L*": 77, "a*": 0, "b*": 2, "C*": 2}, "sunlight_absorbed_by_an_opaque_piece_percent": 50, "daylight_through_a_10_nm_film_percent": 25, "absorption_of_a_small_sphere_in_water_um2_per_um3": {"400 to 700 nm": 17, "700 to 1350 nm": 4.3}, "mean_interband_ε2_from_800_to_2500_nm": 15}, "structure": {"cell": {"a": 10.616}, "sites": [["Ag", "4a", 0, 0, 0], ["Pd", "16e", 0.3776, 0.3776, 0.3776], ["Se", "16e", 0.1394, 0.1394, 0.1394], ["Se", "16e", 0.6139, 0.6139, 0.6139]], "relaxed_in": "r²SCAN", "starting_structure": "a calculated one from the Alexandria database"}, "ground_state": {"method": "r²SCAN", "program": "dft", "energy_above_hull_meV_per_atom": 36, "magnetic_order": "none"}, "notes_on_the_results": {"notes": ["The mean ε₁ first rises through zero at 0.56 eV, but with an ε₂ of 9.9 that is too damped to count as a plasmon. The lowest zero that is sharp, or has little loss, is the plasmon at 18.20 eV.", "Up to 8 eV, the mean ε₂ of the transitions between bands has local peaks of 27 at 1.2 eV and 4.6 at 4.4 eV. It is already over 1 at 0.3 eV, the lowest energy that is looked at, so no onset is given. A clear window, in which it stays under 1 just above the plasmon, is looked for only where the plasmon lies under 5 eV.", "Between 0.5 and 5 eV, a small sphere of it in water absorbs with its most prominent peak at 3.80 eV, where its cross-section for each volume is 127 μm² per μm³ and ε is −2.8 + 3.0i. The sphere's plasmon needs ε₁ near −3.5 and a small ε₂."]}, "run_times": {"this_property": ["r²SCAN single point with independent-particle optics (13 atoms, 6×6×6 k-mesh, 217 bands, k·p interpolation between the k-points): 89 s on 4 vCPUs (AMD EPYC)."]}}